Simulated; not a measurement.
{"formula": "Bi2S3", "space_group": "Pnma", "property": "the electronic and static permittivities, Born charges and optical vibrations at Γ", "method": {"name": "the dielectric response, starting from the crystal as relaxed in BLYP", "program": "our DFT code", "run_in": "BLYP", "as_run": ["Our DFT code calculated the response to a field and the vibrations at Γ by perturbation theory in BLYP, for the relaxed crystal."], "by_quantity": ["birefringence: BLYP, of the electrons alone, at long wavelengths; in size", "refractive index: BLYP, of the electrons alone, at long wavelengths"], "in_general": "Perturbation theory gives the electronic permittivity and, except in most magnets, the Born charges. Where it can't take the ground state's functional, another stands in. Harmonic vibrations give the ions' part. Against measurements, r²SCAN's electronic permittivity was typically 5% off (HSE06's 2%), at worst 31% high or 66% low, and the top frequency 3%. Across 120 crystals, r²SCAN's static permittivity was typically 4% off below 20, and 21% above. Our DFT code gives the electrons' response and force constants. A repeat uses VASP. Our own scripts take slopes where runs give only forces or Berry phases, impose symmetry and sum rules, find the modes, and apply Gonze and Lee's formulas."}, "notes": ["Our DFT code calculated the response to a field and the vibrations at Γ by perturbation theory in BLYP, for the relaxed crystal."], "caution": "Some of these results are doubtful; see the notes after them.", "values": {"electronic_permittivity": 8.65, "static_permittivity": null, "refractive_index": 2.94, "birefringence": 1.091, "lowest_optical_vibration_at_Γ_in_cm⁻¹": -13, "highest_vibration_at_Γ_without_the_longitudinal_shift_in_cm⁻¹": 284, "highest_vibration_at_Γ_with_the_longitudinal_shift_in_cm⁻¹": 285}, "structure": {"cell": {"a": 14.11, "b": 4.114, "c": 11.286}, "sites": [["Bi", "4c", 0.0355, 0.25, 0.1621], ["Bi", "4c", 0.3722, 0.25, 0.9641], ["S", "4c", 0.0391, 0.25, 0.6349], ["S", "4c", 0.187, 0.25, 0.3158], ["S", "4c", 0.385, 0.25, 0.542]], "relaxed_in": "BLYP", "starting_structure": "a measured one from the Crystallography Open Database"}, "notes_on_the_results": {"notes": ["Electronic permittivity ε∞, with the ions held: 5.04 along a, 11.13 along b and 9.76 along c, with a mean of 8.65. Well below the gap and above the vibrations, the mean gives a refractive index of 2.940, and the birefringence is 1.091. In BLYP, whose gaps are usually too narrow, the least direct gap is only 1.35 eV, and spin–orbit coupling is left out, so the index and the figures that follow from it may be far off.", "Born charges in e, as means over directions: Bi1 +4.22 (principal values +1.07, +5.32 and +6.26), Bi2 +3.71 (principal values +1.74, +3.48 and +5.92), S1 −2.60 (principal values −3.53, −3.30 and −0.95), S2 −2.62 (principal values −3.61, −3.34 and −0.89), S3 −2.72 (principal values −4.10, −3.05 and −1.02).", "The static permittivity is too unsure to count as a result. A polar vibration, at 11 cm⁻¹, is too near zero to tell whether the crystal would distort, since for such a vibration a real frequency under 20 cm⁻¹ can't be told from an imaginary one. As calculated, the static permittivity would be 8.12 along a, 67.4 along b and 88.0 along c, with a mean of 54.5.", "Optical vibrations at Γ, without the longitudinal shift, run from 13i to 284 cm⁻¹, and number 57. The lowest one's kinetic energy is 80% Bi and 20% S, and the highest one's 88% S and 12% Bi. With the field that a long polar wave brings, the highest frequency in any direction is 285 cm⁻¹.", "By site, the lowest vibration's kinetic energy is 42% Bi2 and 38% Bi1."], "on_the_method": {"caveats": ["In BLYP, whose gaps are usually too narrow, the least direct gap is only 1.35 eV, and spin–orbit coupling is left out, so the index and the figures that follow from it may be far off.", "The static permittivity is too unsure to count as a result. A polar vibration, at 11 cm⁻¹, is too near zero to tell whether the crystal would distort, since for such a vibration a real frequency under 20 cm⁻¹ can't be told from an imaginary one.", "Its layers, chains or molecules are all but unbound in this functional, so its volume probably depends on where the relaxation stopped."]}}, "run_times": {"this_calculation": ["Our DFT code, BLYP DFPT Γ-point phonons, permittivity and Born charges with their ground state (20 atoms, 40 k-points, 576-point k-mesh for the field's response in a reduced basis): 8.7 min on 16 vCPUs (Intel Xeon)."]}}